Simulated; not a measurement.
{"formula": "YHfGe", "space_group": "I4/mmm", "property": "relaxed structure and formation energy", "method": {"name": "r²SCAN", "program": "dft", "known_error": "On alloys and other crystals with few anions or none in our tests, it missed measured formation enthalpies by 0.05 eV per atom and volumes by 1.5% on average. Its competing phases and elements may have used any of our builds. Put on one zero, their energies agreed within 0.13 meV per atom in nine of ten, but about one magnetic run in fifty ended in another state."}, "notes": ["A learned potential took the relaxation's first steps, and DFT finished it. No distortion of lower symmetry was looked for, except any that an order of spins or orbitals brings, so the crystal may be unstable against one.", "The values with spin–orbit coupling rest on a further run, with no atom moved and the spins started along c. All the others leave it out.", "The hull is built from a list of measured and predicted phases of these elements, in the same method. Most of those were relaxed by a learned potential and then loosely by DFT, which in a few left the potential's cell as it was.", "In our tests the cohesive energies of 22 transition metals missed by 0.4 eV per atom on average, and a compound carries its elements' errors in proportion.", "The states at the Fermi level are averaged over about 0.1 eV.", "The formation energy is relative to hcp Y (ferromagnetic in r²SCAN, unlike the real metal; the moments lower that metal by about 40 meV per Y atom), hcp Hf and diamond Ge.", "r²SCAN can give a metal moments that are too large, or that the real one lacks, and can choose the wrong order."], "structure": {"cell": {"a": 4.161, "c": 15.794}, "sites": [["Y", "4e", 0, 0, 0.1771], ["Hf", "4c", 0, 0.5, 0], ["Ge", "4e", 0, 0, 0.3736]], "relaxed_in": "r²SCAN", "before_relaxation": {"source": "a guess, made by putting other elements into a structure that a learned potential had relaxed, and scaling its cell", "space_group": "I4/mmm", "cell": {"a": 4.117, "c": 15.946}, "sites": [["Y", "4e", 0, 0, 0.1775], ["Hf", "4c", 0, 0.5, 0], ["Ge", "4e", 0, 0, 0.3691]]}}, "values": {"formation_energy_eV_per_atom": -0.725, "energy_above_hull_meV_per_atom": 56, "cohesive_energy_eV_per_atom": 5.51, "band_gap_eV": 0.0, "states_at_fermi_level_per_eV_per_atom": 0.66, "unenhanced_sommerfeld_coefficient_mJ_per_K2_per_mol_of_atoms": 1.56, "density_g_per_cm3": 8.26, "volume_Å3_per_atom": 22.79, "magnetic_order": "ferromagnetic", "kind_of_order_is_decided_in_this_method": true, "net_moment_μB_per_formula_unit": 1.28, "formation_energy_with_spin_orbit_eV_per_atom": -0.725, "band_gap_with_spin_orbit_eV": 0.0, "states_at_fermi_level_with_spin_orbit_per_eV_per_atom": 0.66, "dimensions_of_bonding": 3, "is_polar": false, "nearest_neighbours_Å": {"Hf–Ge": 2.88, "Y–Ge": 3.05}, "neighbours": {"Y": "5 Ge (4 at 3.05 and 1 at 3.10 Å), 4 Hf at 3.49 Å and 4 Y at 3.74 Å", "Hf": "4 Ge at 2.88 Å, 4 Hf at 2.94 Å and 4 Y at 3.49 Å", "Ge": "4 Hf at 2.88 Å and 5 Y (4 at 3.05 and 1 at 3.10 Å)"}, "shortest_distances_of_other_pairs_Å": {"Ge–Ge": 3.99}, "lowest_mixture_of_other_formulas": [{"formula": "Y5Ge3", "space_group": "P6_3/mcm", "share_of_atoms": 0.533, "formation_energy_eV_per_atom": -0.927, "structure_is_from": "the Materials Project"}, {"formula": "Hf2Ge", "space_group": "I4/mcm", "share_of_atoms": 0.4, "formation_energy_eV_per_atom": -0.718, "structure_is_from": "the Materials Project"}, {"formula": "Hf", "share_of_atoms": 0.067}], "energy_above_that_mixture_meV_per_atom": 56}, "notes_on_the_results": {"notes": ["Another structure of this formula, one built by analogy with a form of YTiGe, in space group P4/nmm, lies 22 meV per atom below the crystal. That structure has a formation energy of −0.747 eV per atom and 22.8 Å³ per atom, and is listed with 6 atoms in its primitive cell. On its own mesh of k-points, that structure's gap is zero in r²SCAN."]}, "run_times": {"relaxation_and_ground_state": ["The learned potential PET-MAD, first guess at the structure, which DFT may not use (6 atoms): 15 s on 4 vCPUs (Intel Xeon).", "r²SCAN single point, 11 runs: from 7 s (6 atoms, 64 k-points, spin-polarised) to 74 s (12 atoms, 144 k-points, spin-polarised, light settings) on 4 vCPUs (Intel Xeon), summing to 6.2 min.", "r²SCAN single point, 3 runs (12 atoms, spin-polarised): from 22 s (144 k-points, light settings) to 42 s (392 k-points) on 16 vCPUs (Intel Xeon), summing to 90 s.", "r²SCAN relaxation, 3 runs (spin-polarised): from 10 s (6 atoms, 400 k-points, 5 steps) to 22 s (12 atoms, 392 k-points, 3 steps) on 16 vCPUs (AMD EPYC), summing to 43 s.", "r²SCAN single point (6 atoms, 243 k-points, spin-polarised, light settings): 2.6 min on 4 vCPUs (Intel Xeon).", "r²SCAN single point with band energies (6 atoms, 784 k-points, bands at 172 k-points, spin-polarised): 27 s on 16 vCPUs (Intel Xeon).", "r²SCAN single point with density of states (6 atoms, 147 k-points, 1,176-point k-mesh for the density of states, spin-polarised): 22 s on 4 vCPUs (Intel Xeon).", "r²SCAN+SOC single point with density of states (6 atoms, 147 k-points, 1,176-point k-mesh for the density of states): 24 s on 16 vCPUs (Intel Xeon).", "Together these used 87 vCPU-minutes."]}}